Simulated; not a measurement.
{"formula": "C14H15NO2S2", "space_group": "P2_1", "property": "effective masses", "method": {"name": "r²SCAN+rVV10 without spin–orbit coupling or phonons, as the bare bands' conductivity masses, averaged over each edge's carriers at 300 K", "program": "The DFT code and BoltzTraP2 26.3.1"}, "notes": ["A carrier's mass is the harmonic mean over directions.", "The distance to the next band is the least at one k-point, among the states within 0.1 eV of the edge.", "A density-of-states mass gives the effective density of states at 300 K, and can lie under the conductivity mass where a band isn't parabolic.", "Values are capped at 50 mₑ. A heavier mass is only rough, and the interpolation's noise can make it far too light.", "Coordinates of k are in the reciprocal axes of the conventional cell.", "The remaining notes are on the crystal's structure and ground state.", "In a crystal of molecules, the gap in r²SCAN+rVV10 was typically 35 to 45% narrower than by G₀W₀ in our tests."], "structure": {"cell": {"a": 9.423, "b": 8.167, "c": 9.517, "beta": 110.78}, "sites": [["C", "2a", 0.0808, 0, 0.1552], ["C", "2a", 0.0907, 0.7127, 0.2556], ["C", "2a", 0.1401, 0.2088, 0.5089], ["C", "2a", 0.1506, 0.147, 0.143], ["C", "2a", 0.1648, 0.8713, 0.242], ["C", "2a", 0.1703, 0.0502, 0.564], ["C", "2a", 0.2114, 0.3407, 0.5984], ["C", "2a", 0.2374, 0.8159, 0.9239], ["C", "2a", 0.2749, 0.0274, 0.7083], ["C", "2a", 0.3136, 0.3157, 0.744], ["C", "2a", 0.3053, 0.1657, 0.2186], ["C", "2a", 0.3211, 0.8933, 0.3171], ["C", "2a", 0.3474, 0.1579, 0.7997], ["C", "2a", 0.3913, 0.0397, 0.307], ["H", "2a", 0.0327, 0.2217, 0.7933], ["H", "2a", 0.0403, 0.4846, 0.9042], ["H", "2a", 0.0588, 0.2283, 0.3969], ["H", "2a", 0.0869, 0.247, 0.0744], ["H", "2a", 0.1159, 0.8386, 0.873], ["H", "2a", 0.1286, 0.6145, 0.1989], ["H", "2a", 0.1147, 0.9459, 0.4971], ["H", "2a", 0.1222, 0.6778, 0.3736], ["H", "2a", 0.1865, 0.4645, 0.5565], ["H", "2a", 0.2607, 0.6935, 0.9735], ["H", "2a", 0.2922, 0.9094, 1.007], ["H", "2a", 0.3665, 0.4189, 0.8148], ["H", "2a", 0.3881, 0.7942, 0.3847], ["H", "2a", 0.4273, 0.1383, 0.9127], ["H", "2a", 0.4876, 0.5554, 0.6341], ["O", "2a", 0.2297, 0.7149, 0.6579], ["O", "2a", 0.2761, 0.4573, 0.0974], ["N", "2a", 0.4838, 0.7941, 0.8652], ["S", "2a", 0.3123, 0.8254, 0.7788], ["S", "2a", 0.3929, 0.3599, 0.214]], "relaxed_in": "r²SCAN+rVV10", "starting_structure": "a measured one from the Crystallography Open Database"}, "values": {"electron_mass_mₑ": 19, "electron_masses_by_direction_mₑ": {"along b": 12, "at 6° from the normal to the bc plane": 16, "at 6° from c": 49}, "electron_density_of_states_mass_mₑ": 14, "effective_density_of_conduction_states_at_300_K_per_cm3": 1.4e+21, "conduction_bottom_at": "zone-boundary point k = (0, 0, 0.5)", "distance_to_the_next_conduction_band_eV": 0.0, "hole_mass_mₑ": 20, "hole_masses_by_direction_mₑ": {"along b": 8.0, "at 5° from a": 45, "at 5° from the normal to the ab plane": "over 50"}, "hole_density_of_states_mass_mₑ": 11, "effective_density_of_valence_states_at_300_K_per_cm3": 9e+20, "valence_top_at": "zone-boundary point k = (0.5, 0, −0.5)", "distance_to_the_next_valence_band_eV": 0.0}, "ground_state": {"method": "r²SCAN+rVV10", "program": "dft", "energy_above_hull_meV_per_atom": 241, "magnetic_order": "none"}, "notes_on_the_results": {"notes": ["Holes, whose edge lies at the zone-boundary point k = (0.5, 0, −0.5): 8.02 mₑ along b, 45.0 at 5° from a and 190 at 5° from the normal to the ab plane, with a harmonic mean of 19.7. Their density-of-states mass, with all bands and valleys, is 10.9 mₑ. At the edge's own wavevector, the next band lies 0.07 eV lower. Among the states within 0.1 eV of the edge, that vertical distance falls to zero."], "on_the_method": {"known_error": "We have no test on crystals of molecules or on bands as narrow as its electrons' and holes', whose masses depend strongly on the functional, and whose real carriers often hop as small polarons."}}, "run_times": {"this_property": ["r²SCAN+rVV10 single point with band energies, 4 runs (68 atoms, 16 k-points): from 22 s (bands at 32 k-points) to 2.1 min (bands at 320 k-points) on 16 vCPUs (AMD EPYC), summing to 5.5 min.", "BoltzTraP2, band interpolation and Boltzmann transport (68 atoms, 6 bands, 186 irreducible k-points): 3 s on 4 vCPUs (AMD EPYC).", "Together these used 89 vCPU-minutes."]}}